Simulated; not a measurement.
{"formula": "La3BO3N2", "space_group": "Pnma", "property": "point defect", "of": {"defect": "C on O's site", "site": ["O", "4c", 0.4032, 0.25, 0.4211]}, "method": {"name": "HSE06 supercell at one k-point, with the atoms held where r²SCAN left them after a search in PBEsol, and corrected for its size", "program": "VASP 6.6.1, with our DFT code for the band gap and the permittivities, and pydefect 0.10.1 for the correction"}, "notes": ["Only the nearest neighbours are listed, so longer bonds may be left out.", "The remaining notes are on the crystal's structure and ground state.", "The gap in r²SCAN is typically 20 to 30% too narrow, by our tests."], "caution": "Some of these results are doubtful; see the notes after them.", "structure": {"cell": {"a": 12.721, "b": 3.706, "c": 11.029}, "sites": [["La", "4c", 0.1146, 0.25, 0.1101], ["La", "4c", 0.1275, 0.25, 0.7253], ["La", "4c", 0.3844, 0.25, 0.9172], ["B", "4c", 0.2902, 0.25, 0.4181], ["O", "4c", 0.4032, 0.25, 0.4211], ["O", "4c", 0.4464, 0.25, 0.7102], ["O", "4c", 0.4668, 0.25, 0.1102], ["N", "4c", 0.2329, 0.25, 0.5319], ["N", "4c", 0.2384, 0.25, 0.3002]], "relaxed_in": "r²SCAN", "starting_structure": "a calculated one from the Materials Project"}, "values": {"host_band_gap_eV": 2.15, "stable_charges": [2, 1, 0, -1, -2], "transition_levels": [{"charges": "+2/+1", "above_valence_band_eV": 0.76, "below_conduction_band_eV": 1.39}, {"charges": "+1/0", "above_valence_band_eV": 1.39, "below_conduction_band_eV": 0.76}, {"charges": "0/-1", "above_valence_band_eV": 1.52, "below_conduction_band_eV": 0.62}, {"charges": "-1/-2", "above_valence_band_eV": 1.95, "below_conduction_band_eV": 0.2}]}, "ground_state": {"method": "r²SCAN", "program": "our DFT code", "energy_above_hull_meV_per_atom": 7, "magnetic_order": "none"}, "notes_on_the_results": {"notes": ["Charges from +2 to −2 were calculated, in a supercell of 108 atoms whose images lie 11.0 Å apart. There, at one mean-value k-point, away from Γ, VASP relaxed 17 defect structures with PBEsol, and then, with r²SCAN, the best at each charge that the defect held. A relaxation stops, often at its first step in the second functional, once it is predicted to gain under 4 meV more in the first or 8 meV in the second, and that gain is counted. One that runs out of steps may have up to 50 meV left. The size correction (after Kumagai and Oba) uses a static permittivity of 23 to 28 by axis. Of three sites it is on the one that is lowest at a charge of −2, by 1.24 and 2.26 eV in PBEsol. Its other charges were started only there, and on another site its levels may differ.", "VASP then ran HSE06 on five of the defect's structures and on the perfect cell, with the atoms held. Those are the states that were stable in r²SCAN or might become so, and the hybrid hasn't tested any other charge. The valence-band top is the perfect cell's highest level, moved by r²SCAN's step from its k-point to the true top, and the gap of 2.1 eV is HSE06's by our DFT code.", "As the Fermi level rises through the gap, the defect's charge goes from +2 to +1, then 0, then −1, then −2. (+2/+1) lies 0.76 eV above the valence-band top and 1.39 eV below the conduction-band bottom. (+1/0) lies 1.39 eV above the valence-band top and 0.76 eV below the conduction-band bottom. (0/−1) lies 1.52 eV above the valence-band top and 0.62 eV below the conduction-band bottom. (−1/−2) lies 1.95 eV above the valence-band top and 0.20 eV below the conduction-band bottom.", "Counting from the valence-band top, the study from r²SCAN's energies, in the same gap, has (+2/+1) at 0.62 eV; (+1/0) at 1.34 eV; (0/−1) at 1.40 eV; (−1/−2) at 1.98 eV.", "At a charge of −2, it has 1 B at 1.53 Å, where O had 1 B at 1.44 Å. At a charge of −1, with one unpaired electron and 60% of the atoms' spin on one C, it has 1 B at 1.52 Å, where O had 1 B at 1.44 Å. At a charge of 0, it has 1 B at 1.48 Å, where O had 1 B at 1.44 Å, and lies 0.3 Å off the site. At a charge of +1, with one unpaired electron and 76% of the atoms' spin on one C and one N, it has 1 B at 1.50 Å and 1 N at 1.58 Å, where O had 1 B at 1.44 Å, and lies 0.4 Å off the site. At a charge of +2, it has 1 N at 1.38 Å and 1 B at 1.51 Å, where O had 1 B at 1.44 Å, and lies 0.4 Å off the site, and one N atom has moved 0.7 Å towards the defect's site.", "Much of the conduction-band bottom lies on La, whose 4f levels r²SCAN misplaces, so the defect's levels are less sure than usual. That near the conduction-band bottom, and at so high a charge, (−1/−2) may not lie in the gap at all, given the error of the correction for the cell's size.", "The charge 0 is stable by only 0.07 eV, which is within this method's error, so it may not be stable at all."], "on_the_method": {"known_error": "Only two deep acceptors' levels were checked, which were 0.06 and 0.13 eV deeper than measured."}}, "run_times": {"this_property": ["Our DFT code, r²SCAN single point (36 atoms, 20 k-points): 28 s on 4 vCPUs (AMD EPYC).", "Our DFT code, HSE06 single point (36 atoms, 32 k-points): 4.6 min on 32 vCPUs (AMD EPYC).", "Our DFT code, r²SCAN single point with band energies (36 atoms, 48 k-points, bands at 4 k-points): 15 s on 16 vCPUs (AMD EPYC).", "Our DFT code, r²SCAN DFPT Γ-point phonons, permittivity and Born charges with their ground state (36 atoms, 60 k-points, further k-points of its own for the field's response): 5.7 min on 16 vCPUs (AMD EPYC).", "pydefect, finite-size charge corrections, 22 runs: 1 to 5 s each on 4 vCPUs, summing to 66 s.", "Its runs, timed or not, include those on the perfect crystal, and the semilocal search for the defect's structures."]}}